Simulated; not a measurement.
{"series": "A radical breaks one of a surface atom's bonds (the etchant: H; the surface: β-Si₃N₄(0001) with 6.0 F and 6.0 NH per nm²; the site: 1; the atom's end groups at first: F; the atom that the radical attacks: the reacting one; the kind of bond: one to the solid; the earlier steps' gas: HF)", "what_changes": "the number of earlier steps on that atom", "about": "These values are gathered from the members' own records, and the series may have further members that aren't given here. A pair of members is compared in the methods that have both. The methods disagree on it if two put it in opposite orders, each by more than any stated margin, and it's otherwise too close to tell if one is within that margin. Signs are counted likewise. A percentage is null where the mean size is within the margin. Agreement between methods doesn't show that they're right.", "quantities": [{"quantity": "the barrier from the lowest earlier minimum on the surface to the saddle, in eV", "methods_and_checks": ["Plane-wave PAW DFT on slabs in VASP 6.6.1, with no zero-point terms. A learned potential proposed the structures, r²SCAN+rVV10 converged them, and any other method is a single point on those. For five abstractions of H from silanes and germane by H or Br atoms in the gas, whose measured activation energies are 0.03 to 0.22 eV, r²SCAN+rVV10 and HSE06-D3(BJ) gave no barrier, and CCSD(T) on r²SCAN+rVV10's paths was 67% too low, so all missed our mark. The highest step of one atom's removal didn't predict the measured activation energies of eight whole etches of Si and SiO₂, and missed our mark. Three of those, all by halogens or their atoms, had a stage for which no path to a stable product was found, and the other five were off by 0.8 eV on average (about 80%). These checks, and any counts of repeated searches, are from calculations in our DFT code, another code. The quickest 26 of 28 steps that were searched afresh in both codes had the same sort of outcome, though in one a search found only a part of the path. Their r²SCAN+rVV10 barriers and other energies differed by a mean 0.018 eV (under 2%), and by at most 0.05 eV but for two reaction energies (0.13 and 0.28 eV), whose searches probably found different products. The other 2 weren't compared. RPBE has no dispersion term, so can put a state that dispersion binds, as it does a large adsorbed molecule, far too high. The methods' agreement is therefore also counted without it. A value “on a cluster” is a hybrid's on the slab, corrected to the named method on a cluster that is cut from it, and so isn't independent of that hybrid's."], "members": [{"member": "1, (*N)₂SiF₂, bond to *N (a back bond)", "note": "Its own record lists a doubt. In its product the site's dative bond has parted too.", "r²SCAN+rVV10": 0.79, "HSE06-D3(BJ)": 1.19, "rev-vdW-DF2": 0.48, "RPBE": 0.64, "ωB97M-V on a cluster": 1.42}, {"member": "2, (*N)SiF₃, bond to *N (a back bond)", "note": "Its own record lists a doubt.", "r²SCAN+rVV10": 0.78, "CCSD(T) on a cluster": 1.17, "HSE06-D3(BJ)": 0.96, "rev-vdW-DF2": 0.52, "RPBE": 0.4, "ωB97M-V on a cluster": 1.04}], "agreement": {"margin": 0.03, "all methods but RPBE and ωB97M-V on a cluster and CCSD(T) on a cluster": {"on_each_member's_sign": {"agree": 2, "disagree": 0}, "on_each_pair's_order": {"agree": 0, "disagree": 1}}, "all methods": {"on_each_member's_sign": {"agree": 2, "disagree": 0}, "on_each_pair's_order": {"agree": 0, "disagree": 1}}, "HSE06-D3(BJ) against r²SCAN+rVV10": {"on_each_member's_sign": {"agree": 2, "disagree": 0}, "on_each_pair's_order": {"agree": 0, "disagree": 0, "too_close_to_tell": 1}, "mean_difference": 0.29, "mean_absolute_difference_as_percent_of_the_mean_size": 36.9, "mean_absolute_difference_in_changes_between_members_as_percent_of_their_mean_size": null}, "rev-vdW-DF2 against r²SCAN+rVV10": {"on_each_member's_sign": {"agree": 2, "disagree": 0}, "on_each_pair's_order": {"agree": 0, "disagree": 0, "too_close_to_tell": 1}, "mean_difference": -0.285, "mean_absolute_difference_as_percent_of_the_mean_size": 36.3, "mean_absolute_difference_in_changes_between_members_as_percent_of_their_mean_size": null}, "RPBE against r²SCAN+rVV10": {"on_each_member's_sign": {"agree": 2, "disagree": 0}, "on_each_pair's_order": {"agree": 0, "disagree": 0, "too_close_to_tell": 1}, "mean_difference": -0.265, "mean_absolute_difference_as_percent_of_the_mean_size": 33.8, "mean_absolute_difference_in_changes_between_members_as_percent_of_their_mean_size": null}, "ωB97M-V on a cluster against r²SCAN+rVV10": {"on_each_member's_sign": {"agree": 2, "disagree": 0}, "on_each_pair's_order": {"agree": 0, "disagree": 0, "too_close_to_tell": 1}, "mean_difference": 0.445, "mean_absolute_difference_as_percent_of_the_mean_size": 56.7, "mean_absolute_difference_in_changes_between_members_as_percent_of_their_mean_size": null}}}, {"quantity": "the largest rise on the whole way from the reactants to the products, any desorption included, in eV", "methods_and_checks": ["Plane-wave PAW DFT on slabs in VASP 6.6.1, with no zero-point terms. A learned potential proposed the structures, r²SCAN+rVV10 converged them, and any other method is a single point on those. For five abstractions of H from silanes and germane by H or Br atoms in the gas, whose measured activation energies are 0.03 to 0.22 eV, r²SCAN+rVV10 and HSE06-D3(BJ) gave no barrier, and CCSD(T) on r²SCAN+rVV10's paths was 67% too low, so all missed our mark. The highest step of one atom's removal didn't predict the measured activation energies of eight whole etches of Si and SiO₂, and missed our mark. Three of those, all by halogens or their atoms, had a stage for which no path to a stable product was found, and the other five were off by 0.8 eV on average (about 80%). These checks, and any counts of repeated searches, are from calculations in our DFT code, another code. The quickest 26 of 28 steps that were searched afresh in both codes had the same sort of outcome, though in one a search found only a part of the path. Their r²SCAN+rVV10 barriers and other energies differed by a mean 0.018 eV (under 2%), and by at most 0.05 eV but for two reaction energies (0.13 and 0.28 eV), whose searches probably found different products. The other 2 weren't compared. RPBE has no dispersion term, so can put a state that dispersion binds, as it does a large adsorbed molecule, far too high. The methods' agreement is therefore also counted without it. A value “on a cluster” is a hybrid's on the slab, corrected to the named method on a cluster that is cut from it, and so isn't independent of that hybrid's."], "members": [{"member": "1, (*N)₂SiF₂, bond to *N (a back bond)", "note": "Its own record lists a doubt. In its product the site's dative bond has parted too.", "r²SCAN+rVV10": 0.79, "HSE06-D3(BJ)": 1.19, "rev-vdW-DF2": 0.48, "RPBE": 0.69, "ωB97M-V on a cluster": 1.42}, {"member": "2, (*N)SiF₃, bond to *N (a back bond)", "note": "Its own record lists a doubt.", "r²SCAN+rVV10": 0.85, "CCSD(T) on a cluster": 1.17, "HSE06-D3(BJ)": 0.96, "rev-vdW-DF2": 0.52, "RPBE": 0.48, "ωB97M-V on a cluster": 1.06}], "agreement": {"margin": 0.03, "all methods but RPBE and ωB97M-V on a cluster and CCSD(T) on a cluster": {"on_each_member's_sign": {"agree": 2, "disagree": 0}, "on_each_pair's_order": {"agree": 0, "disagree": 1}}, "all methods": {"on_each_member's_sign": {"agree": 2, "disagree": 0}, "on_each_pair's_order": {"agree": 0, "disagree": 1}}, "HSE06-D3(BJ) against r²SCAN+rVV10": {"on_each_member's_sign": {"agree": 2, "disagree": 0}, "on_each_pair's_order": {"agree": 0, "disagree": 1}, "mean_difference": 0.255, "mean_absolute_difference_as_percent_of_the_mean_size": 31.1, "mean_absolute_difference_in_changes_between_members_as_percent_of_their_mean_size": 483.3}, "rev-vdW-DF2 against r²SCAN+rVV10": {"on_each_member's_sign": {"agree": 2, "disagree": 0}, "on_each_pair's_order": {"agree": 1, "disagree": 0}, "mean_difference": -0.32, "mean_absolute_difference_as_percent_of_the_mean_size": 39.0, "mean_absolute_difference_in_changes_between_members_as_percent_of_their_mean_size": 33.3}, "RPBE against r²SCAN+rVV10": {"on_each_member's_sign": {"agree": 2, "disagree": 0}, "on_each_pair's_order": {"agree": 0, "disagree": 1}, "mean_difference": -0.235, "mean_absolute_difference_as_percent_of_the_mean_size": 28.7, "mean_absolute_difference_in_changes_between_members_as_percent_of_their_mean_size": 450.0}, "ωB97M-V on a cluster against r²SCAN+rVV10": {"on_each_member's_sign": {"agree": 2, "disagree": 0}, "on_each_pair's_order": {"agree": 0, "disagree": 1}, "mean_difference": 0.42, "mean_absolute_difference_as_percent_of_the_mean_size": 51.2, "mean_absolute_difference_in_changes_between_members_as_percent_of_their_mean_size": 700.0}}}, {"quantity": "the saddle's energy from the gas, in eV", "methods_and_checks": ["Plane-wave PAW DFT on slabs in VASP 6.6.1, with no zero-point terms. A learned potential proposed the structures, r²SCAN+rVV10 converged them, and any other method is a single point on those. For five abstractions of H from silanes and germane by H or Br atoms in the gas, whose measured activation energies are 0.03 to 0.22 eV, r²SCAN+rVV10 and HSE06-D3(BJ) gave no barrier, and CCSD(T) on r²SCAN+rVV10's paths was 67% too low, so all missed our mark. The highest step of one atom's removal didn't predict the measured activation energies of eight whole etches of Si and SiO₂, and missed our mark. Three of those, all by halogens or their atoms, had a stage for which no path to a stable product was found, and the other five were off by 0.8 eV on average (about 80%). These checks, and any counts of repeated searches, are from calculations in our DFT code, another code. The quickest 26 of 28 steps that were searched afresh in both codes had the same sort of outcome, though in one a search found only a part of the path. Their r²SCAN+rVV10 barriers and other energies differed by a mean 0.018 eV (under 2%), and by at most 0.05 eV but for two reaction energies (0.13 and 0.28 eV), whose searches probably found different products. The other 2 weren't compared. RPBE has no dispersion term, so can put a state that dispersion binds, as it does a large adsorbed molecule, far too high. The methods' agreement is therefore also counted without it. A value “on a cluster” is a hybrid's on the slab, corrected to the named method on a cluster that is cut from it, and so isn't independent of that hybrid's."], "members": [{"member": "1, (*N)₂SiF₂, bond to *N (a back bond)", "note": "Its own record lists a doubt. In its product the site's dative bond has parted too.", "r²SCAN+rVV10": 0.73, "HSE06-D3(BJ)": 1.16, "rev-vdW-DF2": 0.42, "RPBE": 0.69, "ωB97M-V on a cluster": 1.42}, {"member": "2, (*N)SiF₃, bond to *N (a back bond)", "note": "Its own record lists a doubt.", "r²SCAN+rVV10": 0.7, "CCSD(T) on a cluster": 1.15, "HSE06-D3(BJ)": 0.93, "rev-vdW-DF2": 0.45, "RPBE": 0.48, "ωB97M-V on a cluster": 1.06}], "agreement": {"margin": 0.03, "all methods but RPBE and ωB97M-V on a cluster and CCSD(T) on a cluster": {"on_each_member's_sign": {"agree": 2, "disagree": 0}, "on_each_pair's_order": {"agree": 0, "disagree": 0, "too_close_to_tell": 1}}, "all methods": {"on_each_member's_sign": {"agree": 2, "disagree": 0}, "on_each_pair's_order": {"agree": 0, "disagree": 0, "too_close_to_tell": 1}}, "HSE06-D3(BJ) against r²SCAN+rVV10": {"on_each_member's_sign": {"agree": 2, "disagree": 0}, "on_each_pair's_order": {"agree": 0, "disagree": 0, "too_close_to_tell": 1}, "mean_difference": 0.33, "mean_absolute_difference_as_percent_of_the_mean_size": 46.2, "mean_absolute_difference_in_changes_between_members_as_percent_of_their_mean_size": 666.7}, "rev-vdW-DF2 against r²SCAN+rVV10": {"on_each_member's_sign": {"agree": 2, "disagree": 0}, "on_each_pair's_order": {"agree": 0, "disagree": 0, "too_close_to_tell": 1}, "mean_difference": -0.28, "mean_absolute_difference_as_percent_of_the_mean_size": 39.2, "mean_absolute_difference_in_changes_between_members_as_percent_of_their_mean_size": 200.0}, "RPBE against r²SCAN+rVV10": {"on_each_member's_sign": {"agree": 2, "disagree": 0}, "on_each_pair's_order": {"agree": 0, "disagree": 0, "too_close_to_tell": 1}, "mean_difference": -0.13, "mean_absolute_difference_as_percent_of_the_mean_size": 18.2, "mean_absolute_difference_in_changes_between_members_as_percent_of_their_mean_size": 600.0}, "ωB97M-V on a cluster against r²SCAN+rVV10": {"on_each_member's_sign": {"agree": 2, "disagree": 0}, "on_each_pair's_order": {"agree": 0, "disagree": 0, "too_close_to_tell": 1}, "mean_difference": 0.525, "mean_absolute_difference_as_percent_of_the_mean_size": 73.4, "mean_absolute_difference_in_changes_between_members_as_percent_of_their_mean_size": 1100.0}}}, {"quantity": "the adsorption energy, in eV", "methods_and_checks": ["Plane-wave PAW DFT on slabs in VASP 6.6.1, with no zero-point terms. A learned potential proposed the structures, r²SCAN+rVV10 converged them, and any other method is a single point on those. For five abstractions of H from silanes and germane by H or Br atoms in the gas, whose measured activation energies are 0.03 to 0.22 eV, r²SCAN+rVV10 and HSE06-D3(BJ) gave no barrier, and CCSD(T) on r²SCAN+rVV10's paths was 67% too low, so all missed our mark. The highest step of one atom's removal didn't predict the measured activation energies of eight whole etches of Si and SiO₂, and missed our mark. Three of those, all by halogens or their atoms, had a stage for which no path to a stable product was found, and the other five were off by 0.8 eV on average (about 80%). These checks, and any counts of repeated searches, are from calculations in our DFT code, another code. The quickest 26 of 28 steps that were searched afresh in both codes had the same sort of outcome, though in one a search found only a part of the path. Their r²SCAN+rVV10 barriers and other energies differed by a mean 0.018 eV (under 2%), and by at most 0.05 eV but for two reaction energies (0.13 and 0.28 eV), whose searches probably found different products. The other 2 weren't compared. RPBE has no dispersion term, so can put a state that dispersion binds, as it does a large adsorbed molecule, far too high. The methods' agreement is therefore also counted without it. A value “on a cluster” is a hybrid's on the slab, corrected to the named method on a cluster that is cut from it, and so isn't independent of that hybrid's."], "members": [{"member": "1, (*N)₂SiF₂, bond to *N (a back bond)", "note": "Its own record lists a doubt. In its product the site's dative bond has parted too.", "r²SCAN+rVV10": -0.06, "HSE06-D3(BJ)": -0.03, "rev-vdW-DF2": -0.06, "RPBE": 0.05, "ωB97M-V on a cluster": 0.01}, {"member": "2, (*N)SiF₃, bond to *N (a back bond)", "note": "Its own record lists a doubt.", "r²SCAN+rVV10": -0.08, "CCSD(T) on a cluster": -0.02, "HSE06-D3(BJ)": -0.03, "rev-vdW-DF2": -0.07, "RPBE": 0.08, "ωB97M-V on a cluster": 0.02}], "agreement": {"margin": 0.03, "all methods but RPBE and ωB97M-V on a cluster and CCSD(T) on a cluster": {"on_each_member's_sign": {"agree": 0, "disagree": 0, "too_close_to_tell": 2}, "on_each_pair's_order": {"agree": 0, "disagree": 0, "too_close_to_tell": 1}}, "all methods": {"on_each_member's_sign": {"agree": 0, "disagree": 2}, "on_each_pair's_order": {"agree": 0, "disagree": 0, "too_close_to_tell": 1}}, "HSE06-D3(BJ) against r²SCAN+rVV10": {"on_each_member's_sign": {"agree": 0, "disagree": 0, "too_close_to_tell": 2}, "on_each_pair's_order": {"agree": 0, "disagree": 0, "too_close_to_tell": 1}, "mean_difference": 0.04, "mean_absolute_difference_as_percent_of_the_mean_size": 57.1, "mean_absolute_difference_in_changes_between_members_as_percent_of_their_mean_size": null}, "rev-vdW-DF2 against r²SCAN+rVV10": {"on_each_member's_sign": {"agree": 2, "disagree": 0}, "on_each_pair's_order": {"agree": 0, "disagree": 0, "too_close_to_tell": 1}, "mean_difference": 0.005, "mean_absolute_difference_as_percent_of_the_mean_size": 7.1, "mean_absolute_difference_in_changes_between_members_as_percent_of_their_mean_size": null}, "RPBE against r²SCAN+rVV10": {"on_each_member's_sign": {"agree": 0, "disagree": 2}, "on_each_pair's_order": {"agree": 0, "disagree": 0, "too_close_to_tell": 1}, "mean_difference": 0.135, "mean_absolute_difference_as_percent_of_the_mean_size": 192.9, "mean_absolute_difference_in_changes_between_members_as_percent_of_their_mean_size": null}, "ωB97M-V on a cluster against r²SCAN+rVV10": {"on_each_member's_sign": {"agree": 0, "disagree": 0, "too_close_to_tell": 2}, "on_each_pair's_order": {"agree": 0, "disagree": 0, "too_close_to_tell": 1}, "mean_difference": 0.085, "mean_absolute_difference_as_percent_of_the_mean_size": 121.4, "mean_absolute_difference_in_changes_between_members_as_percent_of_their_mean_size": null}}}, {"quantity": "the reaction energy, in eV", "methods_and_checks": ["Plane-wave PAW DFT on slabs in VASP 6.6.1, with no zero-point terms. A learned potential proposed the structures, r²SCAN+rVV10 converged them, and any other method is a single point on those. For five abstractions of H from silanes and germane by H or Br atoms in the gas, whose measured activation energies are 0.03 to 0.22 eV, r²SCAN+rVV10 and HSE06-D3(BJ) gave no barrier, and CCSD(T) on r²SCAN+rVV10's paths was 67% too low, so all missed our mark. The highest step of one atom's removal didn't predict the measured activation energies of eight whole etches of Si and SiO₂, and missed our mark. Three of those, all by halogens or their atoms, had a stage for which no path to a stable product was found, and the other five were off by 0.8 eV on average (about 80%). These checks, and any counts of repeated searches, are from calculations in our DFT code, another code. The quickest 26 of 28 steps that were searched afresh in both codes had the same sort of outcome, though in one a search found only a part of the path. Their r²SCAN+rVV10 barriers and other energies differed by a mean 0.018 eV (under 2%), and by at most 0.05 eV but for two reaction energies (0.13 and 0.28 eV), whose searches probably found different products. The other 2 weren't compared. RPBE has no dispersion term, so can put a state that dispersion binds, as it does a large adsorbed molecule, far too high. The methods' agreement is therefore also counted without it. A value “on a cluster” is a hybrid's on the slab, corrected to the named method on a cluster that is cut from it, and so isn't independent of that hybrid's."], "members": [{"member": "1, (*N)₂SiF₂, bond to *N (a back bond)", "note": "Its own record lists a doubt. In its product the site's dative bond has parted too.", "r²SCAN+rVV10": -0.11, "HSE06-D3(BJ)": 0.16, "rev-vdW-DF2": -0.24, "RPBE": -0.53, "ωB97M-V on a cluster": 0.18}, {"member": "2, (*N)SiF₃, bond to *N (a back bond)", "note": "Its own record lists a doubt.", "r²SCAN+rVV10": 0.76, "CCSD(T) on a cluster": 0.96, "HSE06-D3(BJ)": 0.92, "rev-vdW-DF2": 0.43, "RPBE": -0.26, "ωB97M-V on a cluster": 0.96}], "agreement": {"margin": 0.03, "all methods but RPBE and ωB97M-V on a cluster and CCSD(T) on a cluster": {"on_each_member's_sign": {"agree": 1, "disagree": 1}, "on_each_pair's_order": {"agree": 1, "disagree": 0}}, "all methods": {"on_each_member's_sign": {"agree": 0, "disagree": 2}, "on_each_pair's_order": {"agree": 1, "disagree": 0}}, "HSE06-D3(BJ) against r²SCAN+rVV10": {"on_each_member's_sign": {"agree": 1, "disagree": 1}, "on_each_pair's_order": {"agree": 1, "disagree": 0}, "mean_difference": 0.215, "mean_absolute_difference_as_percent_of_the_mean_size": 49.4, "mean_absolute_difference_in_changes_between_members_as_percent_of_their_mean_size": 12.6}, "rev-vdW-DF2 against r²SCAN+rVV10": {"on_each_member's_sign": {"agree": 2, "disagree": 0}, "on_each_pair's_order": {"agree": 1, "disagree": 0}, "mean_difference": -0.23, "mean_absolute_difference_as_percent_of_the_mean_size": 52.9, "mean_absolute_difference_in_changes_between_members_as_percent_of_their_mean_size": 23.0}, "RPBE against r²SCAN+rVV10": {"on_each_member's_sign": {"agree": 1, "disagree": 1}, "on_each_pair's_order": {"agree": 1, "disagree": 0}, "mean_difference": -0.72, "mean_absolute_difference_as_percent_of_the_mean_size": 165.5, "mean_absolute_difference_in_changes_between_members_as_percent_of_their_mean_size": 69.0}, "ωB97M-V on a cluster against r²SCAN+rVV10": {"on_each_member's_sign": {"agree": 1, "disagree": 1}, "on_each_pair's_order": {"agree": 1, "disagree": 0}, "mean_difference": 0.245, "mean_absolute_difference_as_percent_of_the_mean_size": 56.3, "mean_absolute_difference_in_changes_between_members_as_percent_of_their_mean_size": 10.3}}}]}